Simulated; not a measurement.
{"formula": "Na2LaNpO6", "space_group": "P2_1/c", "property": "Bader charges", "method": {"name": "r²SCAN, with Bader's analysis of the density", "program": "our DFT code", "known_error": "In our tests on over 100 crystals, our DFT code's and VASP's mean charges of an element differed by 0.01 e in the median, and by about 0.3 e at most, in perchlorates, where our DFT code's match a calculation with all the electrons."}, "notes": ["A Bader charge is not an oxidation state: in a salt it's usually smaller, and in an alloy it also counts how the atoms share the space.", "Our own script averages the atoms' charges, and gives any maximum of the density on a bond between two like atoms of a non-metal or metalloid to those atoms.", "The values leave out spin–orbit coupling.", "The remaining notes are on the crystal's structure and ground state.", "Where empty 5f levels set the gap, that in r²SCAN can be far narrower than a hybrid functional's, and we haven't tested it against measurement.", "With spin–orbit coupling a gap in r²SCAN is usually too narrow, so it needn't be nearer the real one than the gap without."], "structure": {"cell": {"a": 5.788, "b": 6.012, "c": 10.167, "beta": 124.61}, "sites": [["Na", "4e", 0.2359, 0.0416, 0.7411], ["La", "2a", 0, 0, 0], ["Np", "2d", 0.5, 0, 0.5], ["O", "4e", 0.1615, 0.1682, 0.4518], ["O", "4e", 0.2674, 0.7195, 0.4289], ["O", "4e", 0.3853, 0.0621, 0.2744]], "relaxed_in": "r²SCAN", "starting_structure": "a calculated one from the Alexandria database"}, "values": {"mean_charges_e": {"Na": 0.89, "La": 2.19, "Np": 2.92, "O": -1.15}, "mean_basin_volumes_Å3": {"Na": 8.7, "La": 19.1, "Np": 13.2, "O": 16.0}}, "ground_state": {"method": "r²SCAN", "program": "our DFT code", "energy_above_hull_meV_per_atom": 53, "magnetic_order": "none"}, "run_times": {"this_property": ["Our DFT code, r²SCAN single point with Bader charges (20 atoms, 140 k-points): 19 s on 16 vCPUs (Intel Xeon)."]}}